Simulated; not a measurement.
{"formula": "RbSb2", "space_group": "C2/m", "property": "point defect", "of": {"defect": "interstitial H"}, "method": {"name": "HSE06 supercell at one k-point, with the atoms held where r²SCAN+rVV10 left them after a search in PBEsol, and corrected for its size", "program": "VASP 6.6.1, with our DFT code for the band gap and the permittivities, and pydefect 0.10.1 for the correction", "known_error": "Hydrogen's levels were 0.09 eV from measured ones on average in eight semiconductors."}, "notes": ["Charges from +1 to −1 were calculated, in a supercell of 48 atoms whose images lie 12.0 Å apart. There, at one mean-value k-point, away from Γ, VASP relaxed 13 defect structures with PBEsol, and then, with r²SCAN+rVV10, the best at each charge that the defect held. A relaxation stops, often at its first step in the second functional, once it is predicted to gain under 4 meV more in the first or 8 meV in the second, and that gain is counted. One that runs out of steps may have up to 50 meV left. The size correction (after Kumagai and Oba) uses a static permittivity of 7.3 to 12.7 by axis.", "Only its likeliest places were calculated, so a lower one may have been missed. Only the nearest neighbours are listed, so longer bonds may be left out.", "The remaining notes are on the crystal's structure and ground state.", "Without spin–orbit coupling, a narrow gap in r²SCAN+rVV10 of a compound of Sb, Te, Hg or Tl can be too wide as well as too narrow."], "values": {"host_band_gap_eV": 0.88, "stable_charges": [1, -1], "transition_levels": [{"charges": "+1/-1", "above_valence_band_eV": 0.65, "below_conduction_band_eV": 0.24}]}, "structure": {"cell": {"a": 13.911, "b": 4.166, "c": 8.592, "beta": 105.25}, "sites": [["Rb", "4i", 0.1637, 0, 0.1993], ["Sb", "4i", 0.0968, 0, 0.6093], ["Sb", "4i", 0.4331, 0, 0.1847]], "relaxed_in": "r²SCAN+rVV10", "starting_structure": "a calculated one from the Materials Project"}, "ground_state": {"method": "r²SCAN+rVV10", "program": "our DFT code", "energy_above_hull_meV_per_atom": 0, "magnetic_order": "none"}, "notes_on_the_results": {"notes": ["VASP then ran HSE06 on three of the defect's structures and on the perfect cell, with the atoms held. Those are the states that were stable in r²SCAN or might become so, and the hybrid hasn't tested any other charge. The valence-band top is the perfect cell's highest level, moved by r²SCAN's step from its k-point to the true top, and the gap of 0.9 eV is HSE06's by our DFT code. These values leave out spin–orbit coupling, which narrows the ground state's gap by 0.05 eV.", "As the Fermi level rises through the gap, the defect's charge goes from +1 to −1. (+1/−1) lies 0.65 eV above the valence-band top and 0.24 eV below the conduction-band bottom. It takes more than one electron at once (negative U), and there the charge 0 lies 0.14 eV higher.", "Counting from the valence-band top, the study from r²SCAN+rVV10's energies, in the same gap, has (+1/−1) at 0.51 eV.", "At a charge of +1, it has 1 Sb at 1.76 Å. At a charge of −1, it has 1 Sb at 1.90 Å."]}, "run_times": {"this_property": ["Our DFT code, r²SCAN single point, 2 runs (6 atoms): 6 s (36 k-points) and 29 s (200 k-points) on 4 vCPUs.", "Our DFT code, r²SCAN single point with band energies (6 atoms, 120 k-points, bands at 168 k-points): 10 s on 16 vCPUs (AMD EPYC).", "Our DFT code, r²SCAN single point with band energies (6 atoms, 120 k-points, bands at 35 k-points): 13 s on 4 vCPUs (AMD EPYC).", "Our DFT code, HSE06 single point with band energies (6 atoms, 80 k-points, bands at 4 k-points): 2.6 min on 16 vCPUs (AMD EPYC).", "Our DFT code, r²SCAN single point with band energies (6 atoms, 96 k-points, bands at 4 k-points): 10 s on 4 vCPUs (AMD EPYC).", "Our DFT code, r²SCAN DFPT Γ-point phonons, permittivity and Born charges with their ground state (6 atoms, 120 k-points, 605-point k-mesh for the density and further k-points of its own for the field's response): 52 s on 16 vCPUs (AMD EPYC).", "pydefect, finite-size charge corrections, 15 runs: 2 to 3 s each on 4 vCPUs, summing to 37 s.", "Its runs, timed or not, include those on the perfect crystal, and the semilocal search for the defect's structures."]}}